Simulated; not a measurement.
{"formula": "GeS2", "space_group": "P2_1/c", "property": "relaxed structure and ground state", "method": {"name": "AM05", "program": "VASP 6.6.1", "in_general": "The crystal is relaxed with density functional theory in VASP, a plane-wave PAW code, using AM05, a GGA functional, with spin. DFT starts from a learned potential's guess (PET-MAD or PET-OMat) where that lies near the starting structure, and from the starting structure too where the guess goes far. A few collinear magnetic orders are tried wherever a moment survives, and the relaxation keeps the starting symmetry unless such an order lowers it. All this is at 0 K, for perfectly ordered crystals, without zero-point energy, spin–orbit coupling, a Hubbard U or long-range dispersion forces. VASP gives the energies, forces and stresses, and our own optimiser moves the atoms and the cell, with the stress corrected for the finite cutoff."}, "caution": "Some of these results are doubtful; see the notes after them.", "structure": {"cell": {"a": 6.803, "b": 16.42, "c": 17.632, "beta": 91.69}, "sites": [["Ge", "4e", 0.175, 0.1495, 0.2735], ["Ge", "4e", 0.1448, 0.697, 0.7684], ["Ge", "4e", 0.3553, 0.1622, 0.7316], ["Ge", "4e", 0.325, 0.5087, 0.7266], ["S", "4e", 0.1012, 0.182, 0.6513], ["S", "4e", 0.1434, 0.6785, 0.2188], ["S", "4e", 0.1421, 0.6081, 0.6734], ["S", "4e", 0.2272, 0.0351, 0.3394], ["S", "4e", 0.2728, 0.1057, 0.1606], ["S", "4e", 0.3579, 0.2511, 0.8266], ["S", "4e", 0.3566, 0.0377, 0.7811], ["S", "4e", 0.3989, 0.6774, 0.8487]], "relaxed_in": "AM05", "starting_structure": "a measured one from the Crystallography Open Database", "before_relaxation": {"space_group": "P2_1/c", "cell": {"a": 6.72, "b": 16.101, "c": 11.436, "beta": 90.88}, "sites": [["Ge", "4e", 0.157, 0.1531, 0.2787], ["Ge", "4e", 0.1734, 0.6927, 0.7777], ["Ge", "4e", 0.3286, 0.1514, 0.7202], ["Ge", "4e", 0.3396, 0.5026, 0.7057], ["S", "4e", 0.0728, 0.1681, 0.6], ["S", "4e", 0.1687, 0.6773, 0.2141], ["S", "4e", 0.1767, 0.6091, 0.6236], ["S", "4e", 0.221, 0.037, 0.3774], ["S", "4e", 0.2708, 0.1126, 0.1067], ["S", "4e", 0.3274, 0.2436, 0.8631], ["S", "4e", 0.3339, 0.0255, 0.7989], ["S", "4e", 0.4211, 0.6684, 0.902]]}}, "values": {"volume_Å3_per_atom": 41.02, "density_g_per_cm3": 1.85, "band_gap_eV": 2.43, "least_direct_gap_eV": 2.43, "magnetic_order": "none"}, "measured": ["The calculation began from the structure of COD 2106673 (Dittmar and Schäfer, Acta Crystallographica B 31, 2060, 1975)."], "notes_on_the_results": {"notes": ["Relaxed GeS₂: space group P2_1/c, 48 atoms in the primitive cell, 41.02 Å³ per atom, 1.85 g/cm³", "Neighbours: Ge1, Ge2, Ge3 and Ge4 have 4 S at 2.22 to 2.24 Å [GeS₄ tetrahedron, angles 98 to 116°]. S1, S2, S3, S4, S5, S6, S7 and S8 have 2 Ge at 2.22 to 2.24 Å (82 to 101° apart). The shortest Ge–Ge distance is 2.92 Å.", "The strongest bonds, judged by their lengths, form layers, and the shortest contact between those is S–S at 6.03 Å.", "DFT ends in this structure from a learned potential's guess. From the starting structure it ends in a similar one, which isn't clearly lower.", "Elemental S couldn't be calculated in AM05, so there is no formation energy.", "Magnetism: no moments survive from a start with parallel spins.", "Band gap (AM05): 2.43 eV, direct, at Γ."], "on_the_method": {"caveats": ["Its layers, chains or molecules are all but unbound in this functional, so its volume probably depends on where the relaxation stopped."]}}, "run_times": {"this_calculation": ["The learned potential PET-MAD, first guess at the structure, which DFT may not use (48 atoms): 14 s on 4 vCPUs (Intel Xeon).", "VASP, AM05 single point, 2 runs (48 atoms, spin-polarised, light settings): 90 min (4 k-points) and 2.2 h (6 k-points) on 32 vCPUs (Intel Xeon).", "The learned potential PET-OMat, finite-difference Hessian to precondition DFT's relaxation, 10 runs (48 atoms): 14 to 34 s each on 4 vCPUs, summing to 3.0 min.", "VASP, AM05 relaxation, unconverged, 3 runs (48 atoms, 4 k-points, 26 steps): 72 min to 3.7 h each on 32 vCPUs, summing to 6.3 h.", "VASP, AM05 relaxation, 7 runs (48 atoms): from 19 min (3 k-points, 8 steps) to 2.2 h (4 k-points, 7 steps) on 32 vCPUs, summing to 7.9 h.", "VASP, AM05 single point with band energies (48 atoms, 6 k-points, bands at 46 k-points): 39 min on 32 vCPUs (AMD EPYC).", "Together these used 595 vCPU-hours."]}}